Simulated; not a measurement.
{"material": "A free film of polar orthorhombic (Pca2₁) HfO2 with (001) faces, 12 layers of cations thick, at its crystal's own lattice, with 2 × (H2O taken up) on each face of the cell, with 1 × (H⁺ taken off on the polarisation's positive face and H⁺ added on its negative one) in the cell", "series": ["A free film of polar orthorhombic (Pca2₁) HfO2 with (001) faces, at its crystal's own lattice, with 2 × (H2O taken up) on each face of the cell, with 1 × (H⁺ taken off on the polarisation's positive face and H⁺ added on its negative one) in the cell. What changes is the thickness.", "A free film of a compound in the phase polar orthorhombic (Pca2₁) with (001) faces, 12 layers of cations thick, at its crystal's own lattice, with 2 × (H2O taken up) on each face of the cell, with 1 × (H⁺ taken off on the polarisation's positive face and H⁺ added on its negative one) in the cell. What changes is the compound."], "method": "Plane-wave PAW DFT in VASP 6.6.1, with static nuclei and a 600 eV cutoff, on a neutral periodic film of Hf24O52H8 with 14 Å of vacuum and a dipole correction. It was cut from the crystal's r²SCAN+rVV10 structure (indexed on a cell of 5.225, 5.015 and 5.038 Å at 90.0°, 90.0° and 90.0°), with a face of 5.015 × 5.225 Å at 90.0°. Energies are on a 2×2 k-mesh that is shifted off Γ. Levels are on a 2×2 one with Γ, which can miss a band's edge, and so are HSE06's energies, as differences from r²SCAN+rVV10's. One-shot HSE06 is HSE06's energy and levels on r²SCAN+rVV10's orbitals, without self-consistency. There is no vibrational energy, substrate or electrode. The learned potential PET-MAD, with an electrostatic term of ours, relaxed 1086 arrangements of a face on 1 cut of the crystal, with the inside held, and then 37 whole films. It also relaxed 1 start made from the forms that like films take at another thickness or strain, in a smaller cell or in a like compound. With steps from PET-MAD, r²SCAN+rVV10 relaxed 3 structures, and this is the lowest that keeps the phase. The others ended +0.03 and +0.03 eV from it. No larger cell was searched, and no other phase unless this film or a like one fell into it. Every atom was free, with no symmetry. The other functionals' values are single points on that structure and on its crystal's. By our own marks, a film keeps its phase if at most a twentieth of its middle layers' bonds break, as few are new, and as vectors they lie within 0.35 Å of the crystal's on average. A bond that moves by over 1.2 Å counts as broken.", "known_errors": ["We have no measured energy for this sort of ending.", "The crystals' ionisation energies in HSE06, one-shot or self-consistent, against 9 from photoemission on oxides and GaN: 7% off on average (our mark is 10%), and 3 are too large in size; the changes between them are 71% off (mark 50%), and 24 of 27 go the right way. This missed our marks.", "A search with twice the effort, from another seed, found a lower form, by over 0.02 J/m², in 3 of 34 films with an ending or moved ions that keep their phase. The largest gain was 0.09 J/m², or 8% of their mean surface energy.", "The records give the forms so found, but a film with no such start may have missed as much.", "With hydrogen on the faces, the levels depend on which of several nearly tied arrangements is lowest. In 33 of our first 94 watered films with several forms, those within 0.1 eV of each other differed by over 0.5 eV in the vacuum's step, and by up to 1.9 eV, or 30% of an ionisation energy.", "In PBEsol, Quantum ESPRESSO's energies for each area differ from VASP's by 1.1% on average, in 82 of our bare films.", "On average over the 348 of our bare HfO2 films that had both, one-shot HSE06 differs from self-consistent HSE06 by 0.3% in the energy for each area, +0.05 eV (+0.6%) in the ionisation energy and +0.13 eV (+2.5%) in the gap.", "Another code, our DFT code, with its own PAW files, puts the polar, antipolar and tetragonal crystals' r²SCAN+rVV10 energies over the monoclinic's within 2.1 meV per cation of VASP's, and within 3.5%."], "doubts": ["Some of these results are doubtful; see the notes after them."], "thickness_at_the_crystal's_density_nm": 3.02, "r²SCAN+rVV10_phase": "Of the 70 bonds that its middle has as cut, it has broken 0, and it has made 0 new. As vectors they lie 0.03 Å from the crystal's. The coordination there is 6.8. So it keeps its phase.", "energies": {"about": "The film's energy over that of its crystal and the gases, for the area of its two faces, so it's their mean. The cell takes up 4 H2O, as free molecules at 0 K.", "surface_energy_J_per_m2": {"r²SCAN+rVV10": -0.174, "r²SCAN": -0.216, "PBEsol": -0.287, "LDA": -0.617, "one-shot HSE06": -0.08}, "the_compound's_usual_phase": "monoclinic (P2₁/c)", "the_film's_energy_over_that_phase's_crystal_and_the_gases_meV_per_cation": {"r²SCAN+rVV10": 21.1, "r²SCAN": 32.2, "PBEsol": 20.9, "LDA": -35.5, "one-shot HSE06": 61.0}, "its_own_crystal's_part_of_that_meV_per_cation": {"r²SCAN+rVV10": 44.8, "r²SCAN": 61.7, "PBEsol": 60.0, "LDA": 48.6, "one-shot HSE06": 71.9}, "coverage": "7.63 × (H2O taken up) per nm²", "energy_of_the_change_from_the_bare_film_eV": {"for": "the whole cell", "r²SCAN+rVV10": -7.566, "r²SCAN": -6.39, "PBEsol": -6.389, "LDA": -8.748, "one-shot HSE06": -5.122, "methods_agree_on_the_sign": "yes"}}, "r²SCAN+rVV10_stress": {"about": "The film's stress beyond its crystal's, as the mean of its two faces. It's positive where a face would shrink, and x is along the cell's first axis.", "surface_stress_N_per_m": {"xx": 0.33, "yy": -1.09, "xy": -0.41}}, "r²SCAN+rVV10_polarisation": {"the_crystal's_bound_charge_by_formal_charges": "0.91 e on each face of the cell (56 μC/cm²), positive on the bottom", "opposite_charge_of_the_moved_ions_e": 1, "cations'_mean_shift_against_the_anions_along_x_y_and_the_normal_A": {"in_the_crystal": [0.0, 0.0, -0.287], "in_the_film's_middle": [0.0, 0.0, -0.312]}, "about_that_shift": "The film's is the crystal's, plus the mean change in each middle cation's offset from the centre of the 8 anions that are its nearest in the unstrained crystal.", "that_shift_in_the_middle_along_the_crystal's_as_percent_of_it": 109}, "levels_eV": {"the_top's_vacuum_over_the_bottom's": {"r²SCAN+rVV10": -1.28, "r²SCAN": -1.29, "PBEsol": -1.16, "LDA": -1.11}, "about_the_edges": "Against the vacuum beside each face. The film's own edges are its last filled and first empty levels, wherever in the film they lie. The crystal's edges are those of the bulk, placed by the mean potential at the middle layers' cations, so they leave out surface states and confinement.", "the_film's_own_edges": {"r²SCAN+rVV10": {"top": {"ionisation_energy": 4.72, "electron_affinity": 0.64}, "bottom": {"ionisation_energy": 6.03, "electron_affinity": 1.95}, "gap": 4.08}, "one-shot HSE06": {"top": {"ionisation_energy": 5.48, "electron_affinity": 0.65}, "bottom": {"ionisation_energy": 6.79, "electron_affinity": 1.96}, "gap": 4.83}}, "the_crystal's_edges": {"r²SCAN+rVV10": {"top": {"ionisation_energy": 5.03, "electron_affinity": 0.03}, "bottom": {"ionisation_energy": 6.34, "electron_affinity": 1.34}, "gap": 5.01}, "one-shot HSE06": {"top": {"ionisation_energy": 5.79, "electron_affinity": -0.49}, "bottom": {"ionisation_energy": 7.1, "electron_affinity": 0.83}, "gap": 6.27}}}, "r²SCAN+rVV10_structure": {"about": "Coordinations are Hoppe's effective ones, with their weighted bond lengths. An anion's charge is Bader's, with its hydrogens'. A face's anions are those down to 1.2 Å under its outer layer of cations.", "space_group_within_0.05_A": "P1", "its_cut_leaves_two_like_faces": false, "the_crystal": {"coordination": 6.8, "bond_A": 2.131, "bader_charge_e": 2.66, "anions": ["4 O on 3 cations at 2.10 Å, -1.32 e", "4 O on 4 cations at 2.17 Å, -1.34 e"]}, "layers_of_cations_from_the_top": {"coordination": [6.8, 6.7, 6.8, 6.8, 6.8, 6.8, 6.8, 6.8, 6.8, 6.8, 6.8, 6.8], "bond_A": [2.128, 2.131, 2.131, 2.131, 2.132, 2.132, 2.132, 2.132, 2.132, 2.132, 2.132, 2.128], "bader_charge_e": [2.67, 2.66, 2.66, 2.66, 2.66, 2.66, 2.66, 2.66, 2.66, 2.66, 2.66, 2.67]}, "spacings_between_them_A": [2.505, 2.522, 2.516, 2.518, 2.518, 2.518, 2.517, 2.516, 2.515, 2.506, 2.514], "their_changes_from_the_crystal's_percent": [-0.5, 0.1, -0.1, -0.1, 0.0, -0.1, -0.1, -0.1, -0.1, -0.5, -0.2], "each_face's_anions_and_any_foreign_ones_inside": {"top": ["2 O on 3 cations at 2.09 Å, -1.31 e", "1 O on 4 cations at 2.18 Å, -1.34 e", "1 OH on 1 cation at 2.14 Å, -0.69 e", "2 OH on 2 cations at 2.18 Å, -0.68 e", "1 OH2 on 1 cation at 2.24 Å, -0.02 e"], "bottom": ["1 O on 2 cations at 2.01 Å, -1.30 e", "3 OH on 2 cations at 2.16 Å, -0.68 e"]}, "cell_A": [[5.015, 0.0, 0.0], [0.0, 5.225, 0.0], [0.0, 0.0, 46.4]], "fractional_positions": {"H": "0.9240 0.1453 0.8487; 0.4662 0.3117 0.8414; 0.9882 0.7527 0.8382; 0.8293 0.4974 0.8299; 0.3079 0.9461 0.8286; 0.2018 0.4936 0.1760; 0.7140 0.8940 0.1718; 0.4759 0.2382 0.1513", "O": "0.0113 0.5635 0.8338; 0.9775 0.0406 0.8327; 0.5387 0.3410 0.8225; 0.4513 0.8374 0.8211; 0.9323 0.3610 0.7797; 0.0569 0.8569 0.7788; 0.4523 0.2385 0.7691; 0.5441 0.7365 0.7686; 0.9274 0.1333 0.7260; 0.0743 0.6323 0.7259; 0.4596 0.2669 0.7142; 0.5418 0.7670 0.7141; 0.0755 0.8712 0.6722; 0.9263 0.3713 0.6722; 0.4586 0.2372 0.6596; 0.5433 0.7374 0.6596; 0.9258 0.1305 0.6181; 0.0763 0.6303 0.6181; 0.4587 0.2640 0.6053; 0.5433 0.7641 0.6052; 0.0763 0.8711 0.5639; 0.9257 0.3713 0.5638; 0.4587 0.2373 0.5510; 0.5434 0.7374 0.5510; 0.9257 0.1298 0.5096; 0.0765 0.6297 0.5096; 0.5434 0.7634 0.4967; 0.4588 0.2633 0.4967; 0.9257 0.3708 0.4554; 0.0766 0.8707 0.4553; 0.5436 0.7369 0.4424; 0.4588 0.2369 0.4424; 0.9257 0.1290 0.4012; 0.0771 0.6287 0.4011; 0.5439 0.7626 0.3882; 0.4591 0.2626 0.3881; 0.0783 0.8712 0.3471; 0.9258 0.3705 0.3469; 0.5447 0.7363 0.3340; 0.4594 0.2368 0.3339; 0.0794 0.6265 0.2933; 0.9239 0.1258 0.2929; 0.5443 0.7616 0.2798; 0.4573 0.2597 0.2795; 0.9143 0.3782 0.2401; 0.0796 0.8722 0.2393; 0.5407 0.7356 0.2256; 0.4505 0.2393 0.2247; 0.9203 0.1266 0.1887; 0.0844 0.6198 0.1857; 0.5688 0.7669 0.1714; 0.4275 0.2712 0.1710", "Hf": "0.7299 0.0372 0.7951; 0.2678 0.5415 0.7942; 0.7362 0.4692 0.7407; 0.2651 0.9693 0.7407; 0.7327 0.0344 0.6863; 0.2693 0.5342 0.6863; 0.7331 0.4678 0.6321; 0.2689 0.9677 0.6321; 0.2693 0.5337 0.5778; 0.7329 0.0338 0.5778; 0.7328 0.4673 0.5236; 0.2692 0.9672 0.5236; 0.7330 0.0333 0.4693; 0.2694 0.5332 0.4693; 0.7330 0.4668 0.4151; 0.2695 0.9666 0.4150; 0.7335 0.0327 0.3608; 0.2697 0.5328 0.3608; 0.2697 0.9662 0.3067; 0.7325 0.4649 0.3065; 0.2658 0.5334 0.2529; 0.7328 0.0321 0.2522; 0.7251 0.4556 0.1986; 0.2692 0.9634 0.1983"}}, "notes_on_the_results": {"doubts": ["The bare film leaves this phase, so the energy of the change from it includes that, and is only rough. "]}, "run_times": ["a crystal's r²SCAN+rVV10 relaxation in VASP, with steps from PET-MAD (12 atoms): 430 s on 8 vCPUs (AMD EPYC).", "a search of the faces with the learned potential PET-MAD, 5 runs (72 to 84 atoms): 396 to 867 s each on 16 vCPUs (AMD EPYC, Intel Xeon).", "a film's r²SCAN+rVV10 relaxation in VASP, with steps from PET-MAD, 12 runs (72 to 84 atoms): 817 to 8,194 s each on 32 vCPUs (AMD EPYC, Intel Xeon).", "relaxations with the learned potential PET-MAD, 3 runs (72 to 84 atoms): 45 to 138 s each on 8 vCPUs (AMD EPYC).", "a film's single points in VASP, in r²SCAN+rVV10, r²SCAN, PBEsol and the LDA, with Bader's charges by critic2, 2 runs (72 to 84 atoms): 1,334 to 2,055 s each on 32 vCPUs (AMD EPYC, Intel Xeon).", "a film's one-shot HSE06 single point in VASP, after one in r²SCAN+rVV10, 2 runs (72 to 84 atoms): 1,408 to 1,564 s each on 16 vCPUs (AMD EPYC, Intel Xeon).", "a crystal's single points in VASP, in r²SCAN+rVV10, r²SCAN, PBEsol and the LDA, with Bader's charges by critic2, 2 runs (12 atoms): 144 to 257 s each on 8 vCPUs (AMD EPYC).", "a crystal's one-shot HSE06 single point in VASP, after one in r²SCAN+rVV10, 3 runs (12 atoms): 109 to 135 s each on 8 vCPUs (AMD EPYC).", "a crystal's r²SCAN+rVV10 relaxation in VASP, with steps from PET-MAD (12 atoms): 473 s on 16 vCPUs (AMD EPYC).", "a crystal's single points in VASP, in r²SCAN+rVV10, r²SCAN, PBEsol and the LDA, with Bader's charges by critic2 (12 atoms): 176 s on 16 vCPUs (AMD EPYC).", "a film's relaxation in VASP, with steps from PET-MAD, with no result, 6 runs: 2,450 to 8,593 s each on 32 vCPUs (AMD EPYC, Intel Xeon).", "a molecule's r²SCAN+rVV10 relaxation in VASP, and its single points in the other functionals (3 atoms): 457 s on 16 vCPUs (AMD EPYC)."]}